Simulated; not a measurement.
{"formula": "KBePO4", "space_group": "Pna2_1", "property": "point defect", "of": {"defect": "N on O's site", "site": ["O", "4a", 0.2474, 0.043, 0.2255]}, "method": {"name": "HSE06 supercell at one k-point, with the atoms held where r²SCAN left them after a search in PBEsol, and corrected for its size", "program": "VASP 6.6.1, with our DFT code for the band gap and the permittivities, and pydefect 0.10.1 for the correction"}, "notes": ["Only the nearest neighbours are listed, so longer bonds may be left out.", "The remaining notes are on the crystal's structure and ground state.", "The gap in r²SCAN is typically 20 to 30% too narrow, by our tests."], "caution": "Some of these results are doubtful; see the notes after them.", "structure": {"cell": {"a": 8.342, "b": 8.503, "c": 4.93}, "sites": [["K", "4a", 0.0019, 0.2133, 0], ["Be", "4a", 0.1836, 0.4113, 0.5112], ["P", "4a", 0.191, 0.5813, 0.0126], ["O", "4a", 0.009, 0.5914, 0.0126], ["O", "4a", 0.241, 0.2388, 0.6096], ["O", "4a", 0.2474, 0.043, 0.2255], ["O", "4a", 0.2486, 0.4513, 0.2085]], "relaxed_in": "r²SCAN", "starting_structure": "a measured one from the Crystallography Open Database"}, "values": {"host_band_gap_eV": 7.21, "stable_charges": [2, 1, 0, -1], "transition_levels": [{"charges": "+2/+1", "above_valence_band_eV": 0.44, "below_conduction_band_eV": 6.77}, {"charges": "+1/0", "above_valence_band_eV": 1.21, "below_conduction_band_eV": 6.0}, {"charges": "0/-1", "above_valence_band_eV": 3.12, "below_conduction_band_eV": 4.08}]}, "ground_state": {"method": "r²SCAN", "program": "our DFT code", "energy_above_hull_meV_per_atom": 0, "magnetic_order": "none"}, "notes_on_the_results": {"notes": ["Charges from +3 to −1 were calculated, in a supercell of 56 atoms whose images lie 9.7 Å apart. There, at one mean-value k-point, away from Γ, VASP relaxed 19 defect structures with PBEsol, and then, with r²SCAN, the best at each charge that the defect held. A relaxation stops, often at its first step in the second functional, once it is predicted to gain under 4 meV more in the first or 8 meV in the second, and that gain is counted. One that runs out of steps may have up to 50 meV left. The size correction (after Kumagai and Oba) uses a static permittivity of 6.0 to 7.0 by axis. Of three sites it is on the one that is lowest at a charge of −1, by 0.04 and 0.08 eV in PBEsol. Its other charges were started only there, and on another site its levels may differ. Of the four sites that O has, only three were calculated.", "VASP then ran HSE06 on four of the defect's structures and on the perfect cell, with the atoms held. Those are the states that were stable in r²SCAN or might become so, and the hybrid hasn't tested any other charge. The valence-band top is the perfect cell's highest level, moved by r²SCAN's step from its k-point to the true top, and the gap of 7.2 eV is HSE06's by our DFT code.", "As the Fermi level rises through the gap, the defect's charge goes from +2 to +1, then 0, then −1. (+2/+1) lies 0.44 eV above the valence-band top and 6.77 eV below the conduction-band bottom. (+1/0) lies 1.21 eV above the valence-band top and 6.00 eV below the conduction-band bottom. (0/−1) lies 3.12 eV above the valence-band top and 4.08 eV below the conduction-band bottom.", "Counting from the valence-band top, the study from r²SCAN's energies, in the same gap, has (+2/+1) at 0.46 eV; (+1/0) at 1.03 eV; (0/−1) at 3.16 eV.", "At a charge of −1, it has 1 P at 1.54 Å and 1 Be at 1.60 Å, where O had 1 P at 1.54 Å and 1 Be at 1.64 Å. At a charge of 0, with one unpaired electron and 77% of the atoms' spin on one N, it has 1 P at 1.62 Å and 1 Be at 1.68 Å, where O had 1 P at 1.54 Å and 1 Be at 1.64 Å, and lies 0.3 Å off the site. At a charge of +1, it has 1 O at 1.57 Å, 1 Be at 1.66 Å and 1 P at 1.68 Å, where O had 1 P at 1.54 Å and 1 Be at 1.64 Å, and lies 1.0 Å off the site. At a charge of +2, with one unpaired electron and 84% of the atoms' spin on one N and one O, it has 1 O at 1.37 Å and 1 Be at 1.71 Å, where O had 1 P at 1.54 Å and 1 Be at 1.64 Å (of which 1 P is now 1.76 Å away), and lies 1.2 Å off the site, and 3 O atoms have moved 1.1 to 1.3 Å off their sites.", "At a charge of +2, HSE06 leaves a force of 0.8 eV/Å, net of any in the perfect cell, on an atom, so that state might gain up to some tenths of an eV by relaxing.", "In the study in r²SCAN, the last hole at a charge of +2 and +1 is bound hardly more deeply, if at all, than one that traps itself in the perfect crystal, which gains 0.92 eV with its self-interaction avoided. So it may belong or pass to the host, and those charges may not be stable. HSE06 often makes so wide a gap too narrow, by a few tenths of an eV or, in the widest, by over 2 eV, so levels may lie further from one edge or both than is given, and one just inside the true gap may be missed."], "on_the_method": {"known_error": "Only two deep acceptors' levels were checked, which were 0.06 and 0.13 eV deeper than measured."}}, "run_times": {"this_property": ["Our DFT code, r²SCAN single point (28 atoms, 24 k-points): 12 s on 4 vCPUs (AMD EPYC).", "Our DFT code, HSE06 single point (28 atoms, 16 k-points): 62 s on 16 vCPUs (AMD EPYC).", "Our DFT code, r²SCAN single point with band energies (28 atoms, 54 k-points, bands at 4 k-points): 21 s on 4 vCPUs (AMD EPYC).", "Our DFT code, r²SCAN DFPT Γ-point phonons, permittivity and Born charges with their ground state (28 atoms, 24 k-points, further k-points of its own for the field's response): 67 s on 16 vCPUs (AMD EPYC).", "pydefect, finite-size charge corrections, 25 runs: 1 to 3 s each on 4 vCPUs, summing to 56 s.", "Its runs, timed or not, include those on the perfect crystal, and the semilocal search for the defect's structures."]}}